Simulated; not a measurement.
{"formula": "C14H12CaN2O10", "space_group": "P-1", "property": "refractive index and optical absorption", "method": {"name": "r²SCAN+rVV10 by independent particles, moved to HSE06's gap, without excitons, local fields, phonons or spin–orbit coupling", "program": "dft", "known_error": "In our tests on 54 crystals with direct gaps over 1.2 eV, it missed the refractive index measured below the gap by 3% on average, while Abbe numbers were about a quarter too high, and absorption near the edge was often only half the measured."}, "notes": ["Local fields would lower the index and the absorption most for light polarised perpendicular to its chains.", "The onsets share the error of HSE06's gap. In our tests on 150 semiconductors to which it gave 1 to 4 eV, HSE06 missed the measured gap by 0.3 eV on average, and was up to about 1 eV too narrow in ionic ones.", "Coordinates of k are in the reciprocal axes of the conventional cell.", "The remaining notes are on the crystal's structure and ground state.", "The gap in r²SCAN+rVV10 is typically 20 to 30% too narrow, by our tests."], "values": {"refractive_index_at_long_wavelengths": 1.72, "electronic_permittivity": 2.95, "refractive_index_at_589_nm": 1.77, "refractive_index_at_589_nm_by_polarisation": {"at 22° from a": 1.62, "at 10° from b": 1.78, "at 34° from c": 1.88}, "birefringence_at_long_wavelengths": 0.217, "birefringence_at_589_nm": 0.253, "abbe_number": 19, "onset_of_direct_absorption_at_1_per_μm_eV": 3.83, "onset_above_band_gap_eV": 0.09, "onset_of_direct_absorption_at_10_per_μm_eV": 3.91, "direct_absorption_at_589_nm_per_μm": 0, "efficiency_of_an_ideal_solar_cell_0.5_μm_thick_by_direct_absorption_percent": 0.3}, "structure": {"cell": {"a": 7.627, "b": 10.001, "c": 10.998, "alpha": 82.48, "beta": 83.14, "gamma": 90.43}, "sites": [["Ca", "2i", 0.2419, 0.4767, 0.041], ["C", "2i", -0.0019, 0.198, 0.5816], ["C", "2i", 0.0255, 0.2455, 0.6913], ["C", "2i", 0.0691, 0.2671, 0.4678], ["C", "2i", 0.125, 0.3635, 0.6894], ["C", "2i", 0.1588, 0.406, 0.8109], ["C", "2i", 0.1688, 0.3845, 0.464], ["C", "2i", 0.1948, 0.4307, 0.5745], ["C", "2i", 0.384, 0.7201, 0.8977], ["C", "2i", 0.3824, 0.9763, 0.8407], ["C", "2i", 0.3982, 0.0428, 0.373], ["C", "2i", 0.4259, 0.0922, 0.7581], ["C", "2i", 0.4445, 0.8497, 0.819], ["C", "2i", 0.4434, 0.1575, 0.2893], ["C", "2i", 0.4641, 0.9179, 0.3501], ["O", "2i", 0.0321, 0.4485, 0.8775], ["O", "2i", 0.1017, 0.2681, 0.1413], ["O", "2i", 0.1776, 0.0874, 0.96], ["O", "2i", 0.2215, 0.6993, 0.9293], ["O", "2i", 0.2792, 0.6154, 0.6605], ["O", "2i", 0.3095, 0.3876, 0.8448], ["O", "2i", 0.3091, 0.9177, 0.0506], ["O", "2i", 0.3372, 0.5812, 0.2037], ["O", "2i", 0.3758, 0.6044, 0.4689], ["O", "2i", 0.4979, 0.6343, 0.9242], ["N", "2i", 0.2813, 0.9936, 0.9586], ["N", "2i", 0.2911, 0.5587, 0.5677], ["H", "2i", 0.0234, 0.7273, 0.8723], ["H", "2i", 0.0275, 0.8102, 0.2202], ["H", "2i", 0.0465, 0.2317, 0.3818], ["H", "2i", 0.0798, 0.8939, 0.4144], ["H", "2i", 0.1434, 0.1912, 0.1017], ["H", "2i", 0.2239, 0.4423, 0.3773], ["H", "2i", 0.2846, 0.6599, 0.2332], ["H", "2i", 0.313, 0.0515, 0.4577], ["H", "2i", 0.3793, 0.1886, 0.782], ["H", "2i", 0.3961, 0.2554, 0.3079], ["H", "2i", 0.4293, 0.8281, 0.4153], ["H", "2i", 0.4654, 0.5942, 0.1998]], "relaxed_in": "r²SCAN+rVV10", "starting_structure": "a measured one from the Crystallography Open Database"}, "ground_state": {"method": "r²SCAN+rVV10", "program": "dft", "energy_above_hull_meV_per_atom": 357, "magnetic_order": "none"}, "notes_on_the_results": {"notes": ["Every transition is moved up by 1.04 eV, which makes the least direct gap 3.74 eV, as in HSE06. That is also its band gap.", "The transition across r²SCAN+rVV10's least direct gap, at a point near k = (0.01, 0.07, 0.31), is forbidden or nearly so: its Kane energy 2|p|²/m is under 0.01 eV. The first transition at that point whose mean Kane energy is 1 eV or more lies 2.04 eV higher.", "Some polarisation reaches 1 per μm at 3.74 eV, and at 3.91 eV all of them do, a spread of 0.17 eV. The first polarisation lies at 32° from b and the last at 22° from a, 67° apart.", "Up to 11 eV, the mean ε₂, smoothed by 0.1 eV, has peaks of 2.1 at 4.5 eV, 3.6 at 5.8 eV, 2.6 at 6.8 eV and 1.7 at 8.1 eV."]}, "run_times": {"this_property": ["HSE06 single point with band energies (78 atoms, 12 k-points, bands at 7 k-points): 48 s on 32 vCPUs (AMD EPYC).", "r²SCAN+rVV10 single point with independent-particle optics (78 atoms, 24 k-points, 12-point k-mesh for the optics, 353 bands, k·p interpolation between the k-points): 64 s on 16 vCPUs (AMD EPYC).", "r²SCAN+rVV10 single point with independent-particle optics (78 atoms, 24 k-points, 1 k-point for the optics, 121 empty bands): 57 s on 16 vCPUs (AMD EPYC).", "Together these used 58 vCPU-minutes."]}}